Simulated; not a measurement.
{"material": "amorphous SiO₂/largely crystalline HfO₂ with an oxide layer of 75% Gd and 25% Ra", "family": "dipole layers between amorphous silica and largely crystalline hafnia", "design": {"dopant": "Gd", "codopant": "Ra", "share": 25}, "added_cations_1e14_per_cm2": {"Gd": 5.44, "Ra": 1.81}, "method": "Learned potentials made this structure. NEP89 quenched the two films, and PET-MAD relaxed them, and then, with every mass set to 25 u, melted the middle of the stack at 5000 K, held it at 3200 K for 4.5 ps, cooled it to 1400 K in 9 ps and then to 100 K, and relaxed it. r²SCAN in VASP at 420 eV (PAW, Γ point, dipole correction) then relaxed it for up to 12 steps, towards 0.12 eV/Å. Atoms tagged 0 stayed where the potentials put them, and those tagged 2 moved as one body. A threshold shift is the vacuum step of a blank, which is the same stack with a layer of HfO₂, less this stack's. The learned potential is poor for open 4f shells, so it melted Y in place of Gd, and only the DFT relaxation tells the two apart. There Gd is trivalent, with its 4f electrons held in the core, so their levels are left out of the gap. Our DFT code has no PAW file of Eu, Gd or Yb with 4f in the core, so VASP calculated these cells. The undoped ones are our DFT code's.", "check_against_measurements": "This method missed its check: for six elements, differences between mean shifts were 0.32 V off, where 0.25 was allowed and predicting no change gives 0.44. That supports a large change's direction, and not its size. The other quantities are unchecked. Measured with Gd alone, in other stacks: about −0.35 V from a cap of unknown dose, though +0.11 V without the gate's silicon overlayer (Caraveo-Frescas et al., Applied Physics Letters, 2012). No measured shift was compared for Ra.", "limits": "There is no silicon channel, gate metal or fixed charge, and the layer was put at the interface by hand. The potentials have no explicit long-range electrostatics. PET-MAD's energies favour large dipoles more than r²SCAN's do, so it probably exaggerates differences between layers. The slab's free faces can set its gap. The melt's height is fixed by an assumed volume for each oxide, which the added thickness mostly repeats.", "note": "This is one small glass. Its step scatters from glass to glass by 0.6 to 1.2 V, depending on the layer, so only the mean of many is a prediction. A state's shares are of its weight inside VASP's PAW spheres, and another division would give other shares.", "zero_of_the_shifts": "The blank only adds HfO₂ to HfO₂, which should shift nothing, yet its vacuum step lies 0.26 ± 0.05 V from that of the stack with no layer, for an unknown cause. So the zero of these shifts is unsure by about that much, and those from the blank were mostly more negative than the measured ones.", "threshold_shift_of_all_cells_V": {"mean": -0.665, "standard_error": 0.073, "cells": 128, "mean_from_the_stack_with_no_layer": -0.4}, "r2SCAN": {"vacuum_step_hafnia_less_silica_eV": -0.813, "slab_gap_eV": 3.861, "highest_filled_state_shares": {"Si": 0.0, "O": 0.87, "Hf": 0.12, "Gd": 0.0, "Ra": 0.01}, "lowest_empty_state_shares": {"Si": 0.0, "O": 0.16, "Hf": 0.83, "Gd": 0.01, "Ra": 0.0}, "threshold_shift_V": -1.039, "largest_force_left_eV_per_angstrom": 0.119, "dopants": {"Gd": {"effective_coordination_number": 5.33, "oxygen_bond_angstrom": 2.285, "share_of_its_oxygens_on_Si": 0.63, "share_of_its_oxygens_on_Hf": 0.52}, "Ra": {"effective_coordination_number": 5.8, "oxygen_bond_angstrom": 2.771, "share_of_its_oxygens_on_Si": 0.0, "share_of_its_oxygens_on_Hf": 1.0}}, "Si_O_Si_bridges": 40, "oxygens_on_one_Si": 16, "O_O_bonds": 0}, "structure_from_the_learned_potentials": {"cell_angstrom": [10.5, 10.5, 29.0], "elements": "Si Si Si O O O O O Si O O O O O O O O O Si O Si O O O Si O O O O O Si O Si O O Si Si O Si Si Si O O O Si O O O Si O O Si O Si Si O O O O O O O O Si O O O Si Si O Si Si Hf O O Hf Hf O Hf O O O O O O Hf O Hf O Hf Hf O O Hf Hf O O O O Hf O O Hf O O O O Hf Hf Hf O Hf O O O O O Hf O O O O O Hf O Hf Hf O Hf O O O Hf O Hf O O O O O Hf O O O O O O Gd O Gd Gd Ra Gd Gd O O O O O Ra Gd O O", "tags": "1010001100100101101101001010101101011000111101100110110100011001010110001221222122211212222212121222111211211122111121211121212211112222212111211111111111111111111", "positions_angstrom": [[5.23, 9.35, 10.377], [5.356, 6.507, 5.668], [5.533, 1.611, 9.017], [4.18, 5.397, 5.507], [1.628, 4.806, 5.436], [1.114, 8.47, 7.602], [5.284, 2.517, 10.371], [0.488, 6.335, 15.212], [8.049, 5.33, 5.88], [6.78, 2.412, 8.333], [9.616, 9.17, 15.276], [6.089, 2.103, 5.816], [2.906, 4.525, 7.732], [1.749, 2.011, 12.598], [0.042, 10.028, 5.804], [7.822, 3.211, 11.057], [8.651, 4.876, 14.44], [6.75, 5.894, 5.075], [2.77, 5.612, 8.974], [5.819, 9.252, 11.835], [1.043, 8.726, 6.01], [5.646, 8.007, 9.513], [2.514, 9.02, 5.451], [9.442, 9.755, 8.136], [0.573, 1.872, 9.274], [4.476, 9.098, 7.354], [3.59, 9.209, 10.239], [7.927, 3.803, 6.389], [6.362, 3.154, 15.417], [8.487, 1.21, 6.585], [9.128, 3.919, 10.478], [1.999, 2.497, 9.554], [0.017, 8.71, 8.76], [10.162, 4.486, 11.601], [3.513, 2.834, 5.795], [0.989, 0.703, 12.081], [0.232, 9.345, 14.109], [0.571, 7.324, 5.35], [4.574, 1.642, 6.168], [4.758, 7.742, 8.188], [6.283, 3.127, 11.52], [0.294, 0.886, 10.602], [5.812, 0.137, 9.6], [6.222, 2.282, 12.895], [0.358, 5.767, 5.789], [9.87, 2.95, 9.445], [0.845, 8.847, 10.132], [5.62, 6.753, 7.251], [9.351, 6.058, 8.315], [1.346, 5.613, 9.739], [8.766, 5.221, 9.563], [4.083, 9.208, 5.774], [3.717, 5.161, 10.309], [4.288, 5.233, 11.876], [9.804, 0.37, 7.008], [9.601, 7.434, 9.161], [4.896, 7.964, 5.049], [0.142, 5.61, 7.41], [4.504, 1.344, 7.772], [6.834, 0.613, 14.845], [3.28, 4.274, 12.723], [0.369, 1.413, 7.712], [4.37, 0.25, 5.35], [9.59, 3.56, 14.673], [9.456, 5.36, 5.054], [2.074, 7.366, 11.735], [3.315, 7.041, 8.355], [2.251, 8.797, 11.026], [7.001, 2.136, 14.345], [8.207, 6.273, 7.201], [3.06, 4.377, 6.108], [7.349, 2.369, 6.797], [1.402, 5.567, 19.717], [9.876, 5.29, 23.895], [6.379, 8.097, 23.95], [7.928, 0.152, 19.325], [1.129, 9.248, 23.519], [9.878, 0.04, 23.896], [8.126, 3.997, 23.524], [9.676, 3.553, 16.333], [1.128, 7.778, 22.129], [1.126, 5.253, 21.937], [2.876, 5.29, 23.89], [8.609, 1.213, 17.696], [7.476, 9.417, 17.643], [2.878, 1.414, 22.42], [0.67, 3.705, 14.358], [8.13, 9.247, 23.523], [6.374, 2.847, 23.951], [6.377, 1.411, 22.426], [1.127, 3.998, 23.518], [8.125, 2.526, 22.137], [5.94, 6.842, 20.275], [2.878, 6.664, 22.42], [7.722, 3.381, 20.269], [4.636, 0.003, 21.938], [2.971, 4.198, 19.758], [2.878, 8.1, 23.946], [4.633, 5.254, 21.939], [4.628, 3.998, 23.521], [0.451, 4.38, 18.422], [3.427, 0.828, 15.941], [1.076, 10.079, 19.442], [8.128, 7.777, 22.134], [10.228, 6.495, 20.313], [6.745, 1.601, 20.247], [8.127, 5.25, 21.94], [3.855, 6.536, 16.878], [9.102, 6.855, 14.627], [7.744, 9.671, 15.775], [4.63, 7.778, 22.132], [9.875, 1.412, 22.423], [3.795, 7.911, 15.4], [5.891, 3.882, 19.908], [1.455, 9.343, 17.679], [8.344, 3.992, 18.543], [8.127, 0.001, 21.941], [2.914, 9.517, 16.382], [6.377, 5.288, 23.897], [1.704, 9.235, 14.756], [2.983, 5.342, 15.427], [2.121, 6.174, 17.793], [1.126, 0.003, 21.936], [4.649, 5.322, 19.802], [9.881, 8.099, 23.946], [4.553, 8.69, 19.959], [4.631, 9.248, 23.521], [1.125, 2.527, 22.129], [10.011, 2.505, 18.241], [1.127, 1.406, 18.781], [2.136, 3.13, 16.584], [9.614, 9.607, 19.671], [6.379, 6.661, 22.424], [4.628, 2.528, 22.131], [9.877, 6.662, 22.422], [6.378, 0.038, 23.899], [2.879, 0.04, 23.889], [9.398, 2.027, 20.14], [2.876, 2.85, 23.944], [0.084, 7.96, 13.262], [1.128, 4.818, 16.477], [3.055, 10.038, 19.916], [9.878, 2.849, 23.948], [6.254, 9.536, 19.813], [3.066, 6.821, 20.293], [5.279, 5.436, 17.715], [4.15, 8.336, 17.946], [7.455, 4.576, 16.632], [5.815, 4.668, 11.805], [2.354, 7.023, 13.991], [1.775, 3.797, 11.188], [3.863, 2.058, 18.378], [10.278, 6.762, 11.337], [6.427, 7.496, 12.78], [8.643, 2.351, 14.137], [8.454, 6.815, 12.549], [2.079, 10.0, 12.075], [8.372, 6.505, 16.477], [7.215, 8.088, 14.69], [8.246, 7.278, 18.941], [2.731, 2.771, 14.568], [4.41, 6.616, 12.681], [10.427, 0.164, 13.213]]}, "structure_after_r2SCAN": {"cell_angstrom": [10.5, 10.5, 29.0], "elements": "Si Si Si O O O O O Si O O O O O O O O O Si O Si O O O Si O O O O O Si O Si O O Si Si O Si Si Si O O O Si O O O Si O O Si O Si Si O O O O O O O O Si O O O Si Si O Si Si Hf O O Hf Hf O Hf O O O O O O Hf O Hf O Hf Hf O O Hf Hf O O O O Hf O O Hf O O O O Hf Hf Hf O Hf O O O O O Hf O O O O O Hf O Hf Hf O Hf O O O Hf O Hf O O O O O Hf O O O O O O Gd O Gd Gd Ra Gd Gd O O O O O Ra Gd O O", "tags": "1010001100100101101101001010101101011000111101100110110100011001010110001221222122211212222212121222111211211122111121211121212211112222212111211111111111111111111", "positions_angstrom": [[5.186, 9.39, 10.347], [5.356, 6.507, 5.668], [5.535, 1.608, 9.013], [4.18, 5.397, 5.507], [1.628, 4.806, 5.436], [1.114, 8.47, 7.602], [5.275, 2.5, 10.362], [0.513, 6.486, 15.2], [8.049, 5.33, 5.88], [6.78, 2.412, 8.333], [9.664, 9.306, 15.266], [6.089, 2.103, 5.816], [2.906, 4.525, 7.732], [1.827, 2.021, 12.596], [0.042, 10.028, 5.804], [7.829, 3.164, 10.977], [8.721, 5.055, 14.416], [6.75, 5.894, 5.075], [2.762, 5.615, 8.973], [5.681, 9.362, 11.84], [1.043, 8.726, 6.01], [5.621, 8.021, 9.527], [2.514, 9.02, 5.451], [9.442, 9.755, 8.136], [0.632, 1.91, 9.254], [4.476, 9.098, 7.354], [3.549, 9.278, 10.141], [7.927, 3.803, 6.389], [6.362, 3.377, 15.301], [8.487, 1.21, 6.585], [9.127, 3.927, 10.462], [2.055, 2.539, 9.54], [0.017, 8.71, 8.76], [10.102, 4.525, 11.613], [3.513, 2.834, 5.795], [1.042, 0.741, 12.062], [0.275, 9.466, 14.1], [0.571, 7.324, 5.35], [4.574, 1.642, 6.168], [4.758, 7.742, 8.188], [6.298, 3.14, 11.473], [0.354, 0.929, 10.581], [5.843, 0.126, 9.548], [6.248, 2.341, 12.867], [0.358, 5.767, 5.789], [9.94, 2.999, 9.445], [0.818, 8.881, 10.131], [5.62, 6.753, 7.251], [9.351, 6.058, 8.315], [1.328, 5.628, 9.714], [8.747, 5.22, 9.544], [4.083, 9.208, 5.774], [3.722, 5.185, 10.289], [4.34, 5.261, 11.836], [9.804, 0.37, 7.008], [9.596, 7.44, 9.145], [4.896, 7.964, 5.049], [0.142, 5.61, 7.41], [4.504, 1.344, 7.772], [6.886, 0.807, 14.888], [3.37, 4.286, 12.696], [0.369, 1.413, 7.712], [4.37, 0.25, 5.35], [9.665, 3.735, 14.622], [9.456, 5.36, 5.054], [2.104, 7.385, 11.671], [3.315, 7.041, 8.355], [2.25, 8.823, 10.979], [7.036, 2.304, 14.314], [8.207, 6.273, 7.201], [3.06, 4.377, 6.108], [7.349, 2.369, 6.797], [1.449, 5.822, 19.659], [9.91, 5.592, 23.821], [6.413, 8.399, 23.877], [7.988, 0.382, 19.293], [1.164, 9.55, 23.446], [9.912, 0.342, 23.822], [8.161, 4.3, 23.45], [9.791, 3.723, 16.28], [1.162, 8.081, 22.055], [1.16, 5.556, 21.863], [2.911, 5.593, 23.817], [8.672, 1.461, 17.68], [7.543, 9.648, 17.629], [2.912, 1.717, 22.347], [0.736, 3.854, 14.244], [8.164, 9.55, 23.45], [6.409, 3.15, 23.878], [6.411, 1.714, 22.352], [1.161, 4.301, 23.445], [8.159, 2.829, 22.064], [5.924, 7.126, 20.219], [2.913, 6.967, 22.347], [7.792, 3.632, 20.205], [4.67, 0.306, 21.864], [3.011, 4.464, 19.747], [2.913, 8.403, 23.872], [4.667, 5.557, 21.865], [4.662, 4.3, 23.448], [0.518, 4.61, 18.378], [3.513, 0.989, 15.884], [1.135, 10.31, 19.394], [8.162, 8.08, 22.061], [10.302, 6.777, 20.255], [6.808, 1.875, 20.162], [8.161, 5.553, 21.867], [3.916, 6.748, 16.821], [9.135, 7.022, 14.642], [7.818, 9.869, 15.779], [4.664, 8.081, 22.059], [9.91, 1.714, 22.35], [3.884, 8.096, 15.323], [5.984, 4.205, 19.913], [1.535, 9.607, 17.618], [8.432, 4.206, 18.484], [8.161, 0.304, 21.868], [2.994, 9.697, 16.331], [6.411, 5.591, 23.824], [1.749, 9.396, 14.743], [3.041, 5.53, 15.412], [2.189, 6.393, 17.737], [1.16, 0.306, 21.863], [4.677, 5.572, 19.757], [9.915, 8.402, 23.873], [4.611, 8.926, 19.89], [4.666, 9.55, 23.448], [1.16, 2.829, 22.056], [10.088, 2.739, 18.21], [1.182, 1.637, 18.778], [2.169, 3.299, 16.554], [9.679, 9.876, 19.634], [6.413, 6.964, 22.351], [4.662, 2.831, 22.058], [9.911, 6.965, 22.349], [6.412, 0.34, 23.826], [2.913, 0.343, 23.816], [9.48, 2.31, 20.122], [2.91, 3.153, 23.871], [0.139, 8.084, 13.246], [1.216, 5.004, 16.451], [3.106, 10.256, 19.858], [9.912, 3.152, 23.875], [6.295, 9.799, 19.776], [3.098, 7.092, 20.232], [5.314, 5.656, 17.678], [4.195, 8.546, 17.875], [7.468, 4.758, 16.605], [5.86, 4.694, 11.704], [2.393, 7.165, 13.958], [1.755, 3.83, 11.24], [3.885, 2.252, 18.414], [10.258, 6.817, 11.357], [6.404, 7.655, 12.849], [8.675, 2.54, 14.107], [8.45, 6.985, 12.573], [2.1, 10.008, 12.052], [8.382, 6.696, 16.437], [7.253, 8.301, 14.717], [8.239, 7.472, 18.956], [2.835, 2.847, 14.572], [4.442, 6.644, 12.641], [10.441, 0.257, 13.174]]}, "run_times": ["melt and quench of 2 cells with the learned potential PET-MAD, 64 runs (163 atoms): 2,218 to 5,334 s each on 4 vCPUs (AMD EPYC, Intel Xeon).", "r²SCAN relaxation in VASP, 128 runs (163 atoms): 1,166 to 4,806 s each on 16 vCPUs (AMD EPYC, Intel Xeon).", "HSE06 single point in VASP, 4 runs (163 atoms): 1,309 to 2,585 s each on 16 vCPUs (AMD EPYC, Intel Xeon)."]}